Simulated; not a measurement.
{"series": "Guests making the same hops into vacancies of amorphous Ru₈₀P₂₀, in which only the guest changes", "guest": "Sn", "host": "amorphous Ru₈₀P₂₀", "what": "One Sn atom on a site of Ru, hopping into a vacancy of that site's element beside it. A real glass needn't diffuse by vacancies, which can close up, above all when it's warm.", "method": "Plane-wave PAW DFT in our DFT code, in neutral cells at the host's own lattice, with a Gaussian smearing of 0.1 eV and no vibrational terms. r²SCAN relaxed the atoms to about 0.025 eV/Å, and ran climbing-image elastic bands to 0.06, at the one k-point (¼, ¼, ¼) and without the program's default test that a top has only one unstable direction. Its energies are single points with a search for lower electronic states, on a shifted 2×2×2 mesh, with a smooth cutoff centred on 510 eV, and are extrapolated to no smearing. PBEsol and RPBE have the same structures, scaled to the host's volume in that functional, with no relaxation or search of their own, so a very low barrier can come out negative. They start from r²SCAN's state, or for a foreign guest from V to Ni afresh, with a moment on it.", "search": "The learned potential PET-MAD-S 1.6 tried 96 random vacancies, each with up to three of its nearest like atoms. 89 stayed open at both ends of a hop with a barrier, and each took its easiest such hop. r²SCAN ran 12 of them for the host's own atom, and these are among those that it confirmed. So they aren't a fair sample of all its sites, and probably favour that atom over a guest. A guest starts from that atom's band. The potential also relaxed three bowed paths for it, and r²SCAN ran the lowest that went another way, if that was about as low. Other neighbours' hops, and the vacancy's way back round the guest, weren't tried.", "definitions": "The substitution energy is that of exchanging a host atom for the guest, with both elements as reservoirs. It and the binding count from any lower state to which the host relaxed once its atom was put back (host_settled_by_eV). A vacancy's formation energy is against its own element too. The binding is positive where the guest makes the vacancy cheaper to form. The barrier is the path's top over its start. The activation over the host's own atom is the guest's barrier, less that atom's on the same hop and less the binding. An element's reference is its crystal, relaxed in each functional: white (β) Sn; hexagonal close-packed Ru. A rate is (kT/h) exp(−barrier/kT), with that prefactor assumed, for a guest that is already at the start. It ignores the hop back, and so is no rate of diffusion. Neighbours lie within 0.45 Å of the sum of the two covalent radii. Charges and volumes are Bader's, and are null where the program warned of unstable basins at or beside the guest, and for Be, whose charges proved erratic. Moments are Hirshfeld's, and in a host that is otherwise no magnet a small one on the cell alone may be an artefact. atoms_near lists those within 3.6 Å of the guest, by their x, y and z from it in Å. band is at the one k-point, and gives each image's distance of the guest from its start in Å, and its energy in eV. Of the other bands, an unfinished one was usually stopped as too high, so its top is no saddle, and one to no well ends under 0.05 eV below its top. band's_warnings are the program's own codes. estimated_change_at_a_relaxed_volume_eV comes from the pressures and the bulk modulus, and isn't included in any value.", "lab_check": "This missed its check. In 16 cases in Pd–Cu–Si and Fe–Ni–B glasses, changes between guests in the main method's mean activation over the host's own atom were set against those in measured activation energies of diffusion (as tabulated by Faupel et al., Rev. Mod. Phys., 2003). They were off by a mean of 0.92 eV, or 105% of their measured size, and 20 of the 45 over 0.3 eV had the right sign. No barrier, binding, substitution energy or vacancy's energy was checked by itself.", "known_errors": "Sites differ, and one guest's barriers in one host scatter by a median 60% of their mean. A missed path leaves a barrier too high. Twice as many bowed paths from another seed moved 48 barriers by a mean of 0.000 eV (0.0% of their mean size). Going from the one k-point to the mesh moved 1309 barriers of voids and vacancies by a mean of 0.05 eV (5% of their mean size), and a 3×3×3 mesh then moved 16 voids' barriers by a mean of 0.02 eV (1% of their mean size). VASP's r²SCAN, on the same structures, differed from 23 barriers by a mean of 0.005 eV (0.5% of their mean size). The test of a top's order left 13 voids' barriers unchanged, 12 of them in metallic glasses. Three more, in trial cells of nitrides, gave no comparison, as the repeat found a lower start. No larger cell was tried.", "the_host": {"cells": "3 periodic cells with no surface, chosen from four or five for a low energy and no strong Bragg peak, though so small a cell can be partly ordered or demixed. Learned potentials quenched them from the melt (NEP89, under 1 GPa, at about 2 and 40 K/ps). The learned PET-MAD-S 1.6 annealed each briefly and kept whichever of 500 or more local disturbances, swaps of unlike atoms among them, lowered it, and r²SCAN relaxed it to about zero stress. Such a glass can still settle further, and a deposited film can be more porous, less pure or crystalline.", "atoms_in_a_cell": {"P": 20, "Ru": 80}, "in_r²SCAN_without_spin": {"density_g_cm3": 10.66, "one_cell's_rough_bulk_modulus_GPa": 290, "states_at_the_Fermi_level_per_eV_and_atom": 0.82, "mean_Bader_charges_e": {"P": -0.18, "Ru": 0.04}}}, "over_the_hops": {"on_Ru_sites": {"substitution_energy_eV": {"count": 4, "mean": {"r²SCAN": 0.0, "PBEsol": 0.05, "RPBE": 0.11}, "r²SCAN's_range": [-0.69, 0.53], "r²SCAN's_standard_error": 0.26, "methods'_agreement_beyond_0.05_eV": {"on_each_member's_sign": {"agree": 3, "disagree": 0, "too_close_to_tell": 1}, "on_each_pair's_order": {"agree": 6, "disagree": 0}}}, "binding_to_the_vacancy_eV": {"count": 3, "mean": {"r²SCAN": 0.54, "PBEsol": 0.58, "RPBE": 0.53}, "r²SCAN's_range": [0.49, 0.6], "r²SCAN's_standard_error": 0.03, "methods'_agreement_beyond_0.05_eV": {"on_each_member's_sign": {"agree": 3, "disagree": 0}, "on_each_pair's_order": {"agree": 3, "disagree": 0}}}, "barrier_eV": {"count": 2, "mean": {"r²SCAN": 0.51, "PBEsol": 0.47, "RPBE": 0.43}, "r²SCAN's_range": [0.5, 0.52], "r²SCAN's_standard_error": 0.01, "methods'_agreement_beyond_0.05_eV": {"on_each_member's_sign": {"agree": 2, "disagree": 0}, "on_each_pair's_order": {"agree": 0, "disagree": 0, "too_close_to_tell": 1}}}, "activation_over_the_host's_own_atom_eV": {"count": 2, "mean": {"r²SCAN": -0.65, "PBEsol": -0.7, "RPBE": -0.67}, "r²SCAN's_range": [-0.66, -0.65], "r²SCAN's_standard_error": 0.01, "methods'_agreement_beyond_0.05_eV": {"on_each_member's_sign": {"agree": 2, "disagree": 0}, "on_each_pair's_order": {"agree": 0, "disagree": 0, "too_close_to_tell": 1}}}}}, "hops": [{"hop": 1, "cell": 1, "between_sites_of": "Ru", "no_barrier": "From both sites the guest relaxed to within 1 Å of one place, so it makes no hop between them.", "substitution_energy_eV": {"r²SCAN": -0.04, "PBEsol": 0.06, "RPBE": 0.1}, "binding_to_the_vacancy_eV": {"r²SCAN": 0.54, "PBEsol": 0.56, "RPBE": 0.52}, "barrier_of_the_host's_own_atom_eV": {"PBEsol": 1.78, "RPBE": 1.57}, "vacancy's_formation_energy_with_no_guest_eV": {"r²SCAN": 1.56, "PBEsol": 1.79, "RPBE": 1.5}, "in_r²SCAN": {"with_no_vacancy": {"distance_from_the_site_Å": 0.3, "neighbours": {"P": {"count": 1, "shortest_Å": 2.71, "mean_Å": 2.71}, "Ru": {"count": 10, "shortest_Å": 2.62, "mean_Å": 2.78}}, "charge_e": 0.72, "volume_Å³": 14.6, "moment_μB": 0.0}, "at_the_start": {"neighbours": {"P": {"count": 1, "shortest_Å": 2.73, "mean_Å": 2.73}, "Ru": {"count": 10, "shortest_Å": 2.62, "mean_Å": 2.82}}, "charge_e": 0.67, "volume_Å³": 15.7, "moment_μB": 0.0, "atoms_near": "Ru 1.82 -1.85 0.31; Ru -1.74 1.72 0.95; Ru -0.84 1.96 -1.54; Ru 1.35 0.41 2.23; P 0.74 -1.83 -1.88; Ru -1.29 -0.66 -2.38; Ru -0.66 -2.57 0.94; Ru -2.68 -0.92 0.15; Ru 2.93 0.77 -0.07; Ru -1.37 -0.22 2.78; Ru 1.47 1.71 -2.18; P -0.09 2.12 2.69"}}}, {"hop": 2, "cell": 1, "between_sites_of": "Ru", "doubts": ["Some of these results are doubtful; see the notes after them."], "barrier_eV": {"r²SCAN": 0.52, "PBEsol": 0.38, "RPBE": 0.41}, "end_over_start_eV": {"r²SCAN": 0.5, "PBEsol": 0.39, "RPBE": 0.41}, "substitution_energy_eV": {"r²SCAN": -0.69, "PBEsol": -0.58, "RPBE": -0.5}, "binding_to_the_vacancy_eV": {"r²SCAN": 0.6, "PBEsol": 0.69, "RPBE": 0.6}, "activation_over_the_host's_own_atom_eV": {"r²SCAN": -0.65, "PBEsol": -0.81, "RPBE": -0.68}, "barrier_of_the_host's_own_atom_eV": {"r²SCAN": 0.57, "PBEsol": 0.5, "RPBE": 0.5}, "vacancy's_formation_energy_with_no_guest_eV": {"r²SCAN": 1.53, "PBEsol": 1.74, "RPBE": 1.46}, "log10_of_the_hop's_rate_per_s": {"100 °C": {"r²SCAN": 5.9, "PBEsol": 7.8, "RPBE": 7.3, "spread": 1.9}, "400 °C": {"r²SCAN": 9.3, "PBEsol": 10.3, "RPBE": 10.1, "spread": 1.0}}, "in_r²SCAN": {"with_no_vacancy": {"distance_from_the_site_Å": 0.1, "neighbours": {"Ru": {"count": 11, "shortest_Å": 2.6, "mean_Å": 2.82}}, "charge_e": 0.6, "volume_Å³": 15.4, "moment_μB": 0.0}, "at_the_start": {"neighbours": {"Ru": {"count": 9, "shortest_Å": 2.66, "mean_Å": 2.8}}, "charge_e": 0.65, "volume_Å³": 17.2, "moment_μB": 0.0, "cell's_moment_μB": 0.6, "atoms_near": "Ru -0.13 1.53 -2.18; Ru 1.35 0.50 2.24; Ru 0.43 -2.03 1.70; Ru -2.19 1.63 -0.22; Ru -0.86 -2.55 -0.79; Ru -2.03 -0.31 -2.00; Ru -1.37 -0.27 2.52; Ru -0.65 2.30 1.75; Ru 1.48 2.56 -0.20; P 1.33 -0.19 -2.77; Ru -3.32 -0.59 0.51; Ru 1.47 -2.35 -2.23"}, "at_the_top": {"neighbours": {"P": {"count": 1, "shortest_Å": 2.71, "mean_Å": 2.71}, "Ru": {"count": 9, "shortest_Å": 2.65, "mean_Å": 2.92}}, "charge_e": 0.71, "volume_Å³": 17.3, "moment_μB": 0.0, "atoms_near": "Ru 0.04 0.77 2.54; P -0.17 0.08 -2.70; Ru 0.13 -2.00 -1.90; Ru 0.17 2.78 0.11; Ru -0.92 -1.77 1.98; Ru 2.03 -0.87 1.79; Ru -1.48 1.77 -1.79; Ru -2.17 -2.18 -0.35; Ru 1.34 1.85 -2.16; Ru 3.24 0.13 -0.38; P -0.11 -3.29 0.20; Ru 2.12 -2.55 -0.29; Ru 2.45 1.82 1.58"}, "moving_most_across_the_top": "the guest", "at_the_end": {"neighbours": {"P": {"count": 1, "shortest_Å": 2.71, "mean_Å": 2.71}, "Ru": {"count": 10, "shortest_Å": 2.68, "mean_Å": 2.93}}, "charge_e": 0.7, "volume_Å³": 17.1, "moment_μB": 0.0}, "jump_Å": 1.7, "neighbours_left_behind": 5, "other_atoms_that_moved_over_1_Å": [], "band": [[0.0, 0.0], [0.2, 0.04], [0.4, 0.17], [0.7, 0.34], [1.1, 0.48], [1.4, 0.5], [1.7, 0.49]], "moved_with_spin": false, "rise_in_the_cell's_pressure_from_start_to_top_GPa": -0.62, "estimated_change_at_a_relaxed_volume_eV": {"barrier": 0.0}}, "notes_on_the_results": {"doubts": ["The end lies under 0.05 eV below the top, on the band or in the single points, so the guest may fall straight back."]}}, {"hop": 3, "cell": 2, "between_sites_of": "Ru", "doubts": ["Some of these results are doubtful; see the notes after them."], "barrier_eV": {"r²SCAN": 0.5, "PBEsol": 0.55, "RPBE": 0.44}, "end_over_start_eV": {"r²SCAN": 0.41, "PBEsol": 0.51, "RPBE": 0.41}, "substitution_energy_eV": {"r²SCAN": 0.19, "PBEsol": 0.2, "RPBE": 0.26}, "binding_to_the_vacancy_eV": {"r²SCAN": 0.49, "PBEsol": 0.49, "RPBE": 0.47}, "activation_over_the_host's_own_atom_eV": {"r²SCAN": -0.66, "PBEsol": -0.59, "RPBE": -0.65}, "barrier_of_the_host's_own_atom_eV": {"r²SCAN": 0.67, "PBEsol": 0.65, "RPBE": 0.62}, "vacancy's_formation_energy_with_no_guest_eV": {"r²SCAN": 1.16, "PBEsol": 1.36, "RPBE": 1.12}, "log10_of_the_hop's_rate_per_s": {"100 °C": {"r²SCAN": 6.1, "PBEsol": 5.4, "RPBE": 7.0, "spread": 1.6}, "400 °C": {"r²SCAN": 9.4, "PBEsol": 9.0, "RPBE": 9.9, "spread": 0.9}}, "in_r²SCAN": {"with_no_vacancy": {"distance_from_the_site_Å": 0.1, "neighbours": {"P": {"count": 1, "shortest_Å": 2.72, "mean_Å": 2.72}, "Ru": {"count": 11, "shortest_Å": 2.65, "mean_Å": 2.87}}, "charge_e": 0.74, "volume_Å³": 15.1, "moment_μB": 0.0}, "at_the_start": {"neighbours": {"P": {"count": 1, "shortest_Å": 2.79, "mean_Å": 2.79}, "Ru": {"count": 9, "shortest_Å": 2.67, "mean_Å": 2.86}}, "charge_e": 0.67, "volume_Å³": 16.6, "moment_μB": 0.0, "atoms_near": "Ru 2.63 0.11 0.43; Ru -2.27 1.22 -0.83; Ru -1.72 -1.77 1.16; Ru -0.18 -2.44 -1.23; Ru 1.17 -2.06 1.38; P 0.97 2.59 0.38; Ru -1.08 -0.40 -2.57; Ru 0.90 1.36 2.41; P -2.63 -1.17 -0.90; Ru -0.43 2.10 -2.35; Ru -1.15 2.84 1.16; Ru -0.79 -0.64 3.22; Ru 2.06 2.27 -1.52; Ru -2.96 0.77 1.65"}, "at_the_top": {"neighbours": {"P": {"count": 1, "shortest_Å": 2.84, "mean_Å": 2.84}, "Ru": {"count": 7, "shortest_Å": 2.48, "mean_Å": 2.8}}, "charge_e": 0.74, "volume_Å³": 16.8, "moment_μB": 0.0, "atoms_near": "Ru 1.76 0.91 1.50; Ru -1.95 0.16 -1.62; Ru 0.27 -1.44 2.27; Ru -2.03 -1.92 0.14; Ru 0.48 1.16 -2.52; P -0.17 -1.30 -2.52; P 0.99 -2.75 0.37; P -0.04 2.80 1.22; Ru 2.72 0.94 -1.07; Ru 1.19 2.94 -0.59; Ru -1.32 2.76 -1.43; Ru 1.87 -2.15 -1.88; P -3.46 -0.24 0.56"}, "moving_most_across_the_top": "the guest", "at_the_end": {"neighbours": {"P": {"count": 2, "shortest_Å": 2.7, "mean_Å": 2.72}, "Ru": {"count": 7, "shortest_Å": 2.51, "mean_Å": 2.77}}, "charge_e": 0.71, "volume_Å³": 16.2, "moment_μB": 0.0}, "jump_Å": 2.0, "neighbours_left_behind": 6, "other_atoms_that_moved_over_1_Å": ["P 1.1"], "band": [[0.0, 0.0], [0.0, 0.17], [0.1, 0.18], [0.2, 0.27], [0.9, 0.39], [1.5, 0.47], [1.9, 0.45], [2.0, 0.42]], "moved_with_spin": false, "rise_in_the_cell's_pressure_from_start_to_top_GPa": 0.58, "estimated_change_at_a_relaxed_volume_eV": {"barrier": -0.01}}, "notes_on_the_results": {"doubts": ["The end lies under 0.05 eV below the top, on the band or in the single points, so the guest may fall straight back."]}}, {"hop": 4, "cell": 3, "between_sites_of": "Ru", "no_barrier": "The guest hardly rests at its start, as its path rises by under 0.05 eV, on the band or in the single points.", "no_binding": "The pair falls from its start with hardly any barrier, so that is no resting place.", "substitution_energy_eV": {"r²SCAN": 0.53, "PBEsol": 0.52, "RPBE": 0.59}, "barrier_of_the_host's_own_atom_eV": {"r²SCAN": 1.0, "PBEsol": 0.92, "RPBE": 0.97}, "vacancy's_formation_energy_with_no_guest_eV": {"r²SCAN": 1.51, "PBEsol": 1.84, "RPBE": 1.46}, "in_r²SCAN": {"with_no_vacancy": {"distance_from_the_site_Å": 0.0, "neighbours": {"P": {"count": 1, "shortest_Å": 2.72, "mean_Å": 2.72}, "Ru": {"count": 11, "shortest_Å": 2.56, "mean_Å": 2.83}}, "charge_e": 0.72, "volume_Å³": 14.3, "moment_μB": 0.0}, "at_the_start": {"neighbours": {"P": {"count": 1, "shortest_Å": 2.72, "mean_Å": 2.72}, "Ru": {"count": 9, "shortest_Å": 2.57, "mean_Å": 2.81}}, "charge_e": 0.73, "volume_Å³": 15.8, "moment_μB": 0.0, "atoms_near": "Ru -1.20 2.24 -0.41; Ru -0.94 -0.83 -2.29; Ru -0.81 -0.50 2.44; Ru 1.18 -2.16 -0.98; P 1.52 -1.05 2.00; Ru 1.66 2.24 -0.23; Ru 2.53 0.16 -1.41; Ru 0.37 1.51 -2.53; P -2.66 0.52 -1.38; Ru -2.90 0.43 0.87; Ru 1.46 1.34 2.40; Ru -1.31 2.09 2.23; Ru 0.19 -2.90 1.74"}}}], "run_times": ["r²SCAN relaxations and elastic bands in our DFT code, for a hop into a vacancy, 4 runs (99 atoms): 25 to 40 s each on one H200.", "searches for lower electronic states, and single points in r²SCAN, PBEsol and RPBE, in our DFT code, 6 runs (99 to 100 atoms): 35 to 132 s each on one H200.", "a search for paths on the learned potential PET-MAD-S 1.6, 4 runs (99 atoms): 131 to 955 s each on 4 vCPUs (AMD EPYC, Intel Xeon).", "r²SCAN relaxations and elastic bands in our DFT code, for a hop into a vacancy, 4 runs (99 atoms): 37 to 44 s each on one H100.", "searches for lower electronic states, and single points in r²SCAN, PBEsol and RPBE, in our DFT code, 9 runs (99 to 100 atoms): 34 to 122 s each on one H100.", "r²SCAN relaxations in our DFT code, of a guest on the host's site, 4 runs (100 atoms): 101 to 178 s each on 8 vCPUs (AMD EPYC).", "r²SCAN relaxation of an element's crystal in our DFT code, 2 runs (2 atoms): 12 to 33 s each on 8 vCPUs (AMD EPYC).", "PBEsol relaxation of an element's crystal in our DFT code, 2 runs (2 atoms): 9 to 26 s each on 8 vCPUs (AMD EPYC).", "RPBE relaxation of an element's crystal in our DFT code, 2 runs (2 atoms): 8 to 28 s each on 8 vCPUs (AMD EPYC)."]}